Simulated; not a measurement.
{"formula": "PuPd2Au4", "space_group": "I4/mmm", "property": "relaxed structure and formation energy", "method": {"name": "r²SCAN", "program": "dft", "known_error": "On compounds of Pa to Cm in our tests, with or without rVV10, it missed over 50 measured formation enthalpies by 0.07 to 0.08 eV per atom and 147 volumes by 2.2% on average."}, "notes": ["A learned potential took the relaxation's first steps, and DFT finished it. No distortion of lower symmetry was looked for, except any that an order of spins or orbitals brings, so the crystal may be unstable against one.", "The values with spin–orbit coupling rest on a further run, with no atom moved and the spins started along c. All the others leave it out. With Pa to Cm we haven't tested the coupling's effect on the formation energy against measurement, and it can differ much between functionals and between programs.", "The hull is built from a list of measured and predicted phases of these elements, in the same method. Most of those were relaxed by a learned potential and then loosely by DFT, which in a few left the potential's cell as it was.", "In our tests the cohesive energies of 22 transition metals missed by 0.4 eV per atom on average, and a compound carries its elements' errors in proportion.", "In our tests the cohesive energies of Th to Cm missed by up to 1 eV per atom.", "The density takes Pu's mass number as 244.", "The states at the Fermi level are averaged over about 0.1 eV.", "Our list of phases has no other structure of this formula, so none was compared.", "A partly filled 5f shell has several states in r²SCAN, and a calculation can end in one that is up to 0.1 eV per atom above the lowest, with another gap and another ranking of the magnetic orders. In our tests, r²SCAN's volumes for metals with moments on plutonium ran from 6% too small to 10% too large.", "The moments on plutonium are the spins alone, without the orbital moment, which opposes the spin and is usually as large or larger. The real moments on plutonium, and their order, may be quite different, and in many such metals they vanish. With five 5f electrons plutonium's real moment is about 1 μB at most, and with six it is zero, so a larger spin here doesn't mean a larger real moment.", "Plutonium has no stable isotope, so this crystal is radioactive.", "DFT can miss strong correlation in the 5f bands of plutonium, so the real states at the Fermi level may be quite different.", "r²SCAN can give a metal moments that are too large, or that the real one lacks, and can choose the wrong order."], "structure": {"cell": {"a": 6.985, "c": 5.394}, "sites": [["Pu", "2a", 0, 0, 0], ["Pd", "4d", 0, 0.5, 0.25], ["Au", "8h", 0.3022, 0.3022, 0]], "relaxed_in": "r²SCAN", "before_relaxation": {"source": "a calculated one from the Alexandria database", "space_group": "I4/mmm", "cell": {"a": 7.028, "c": 5.44}, "sites": [["Pu", "2a", 0, 0, 0], ["Pd", "4d", 0, 0.5, 0.25], ["Au", "8h", 0.3015, 0.3015, 0]]}}, "values": {"formation_energy_eV_per_atom": -0.432, "energy_above_hull_meV_per_atom": 0, "cohesive_energy_eV_per_atom": 4.02, "band_gap_eV": 0.0, "states_at_fermi_level_per_eV_per_atom": 0.67, "unenhanced_sommerfeld_coefficient_mJ_per_K2_per_mol_of_atoms": 1.59, "density_g_per_cm3": 15.71, "volume_Å3_per_atom": 18.8, "magnetic_order": "antiferromagnetic", "kind_of_order_is_decided_in_this_method": true, "net_moment_μB_per_formula_unit": 0.0, "formation_energy_with_spin_orbit_eV_per_atom": -0.423, "band_gap_with_spin_orbit_eV": 0.0, "dimensions_of_bonding": 3, "is_polar": false, "nearest_neighbours_Å": {"Pd–Pd": 2.7, "Au–Au": 2.76, "Pu–Au": 2.99}, "neighbours": {"Pu": "12 Au (4 at 2.99 and 8 at 3.33 Å)", "Pd": "2 Pd at 2.70 Å and 8 Au at 2.86 Å", "Au": "4 Au (2 at 2.76 and 2 at 2.89 Å), 4 Pd at 2.86 Å and 3 Pu (1 at 2.99 and 2 at 3.33 Å)"}, "shortest_distances_of_other_pairs_Å": {"Pu–Pd": 3.74}, "lowest_mixture_of_other_formulas": [{"formula": "PuAu5", "space_group": "F-43m", "share_of_atoms": 0.44, "formation_energy_eV_per_atom": -0.387, "structure_is_from": "Alexandria"}, {"formula": "Pd3Au8", "space_group": "C2/m", "share_of_atoms": 0.282, "formation_energy_eV_per_atom": -0.099, "structure_is_from": "Alexandria"}, {"formula": "PuPd3", "space_group": "Pm-3m", "share_of_atoms": 0.278, "formation_energy_eV_per_atom": -0.711}], "energy_above_that_mixture_meV_per_atom": -37}, "notes_on_the_results": {"notes": ["The formation energy is relative to distorted δ-Pu (not its usual form, antiferromagnetic in r²SCAN, unlike the real metal), fcc Pd (ferromagnetic in r²SCAN, unlike the real metal; the moments lower that metal by about 10 meV per Pd atom) and fcc Au.", "The relaxed crystal is itself among the listed phases, one from Alexandria."]}, "run_times": {"relaxation_and_ground_state": ["The learned potential PET-OMat, first guess at the structure, which DFT may not use (7 atoms): 12 s on 4 vCPUs (AMD EPYC).", "r²SCAN single point, 6 runs (spin-polarised): from 52 s (7 atoms, 256 k-points, light settings) to 2.5 min (7 atoms, 9×9×9 k-mesh) on 4 vCPUs (Intel Xeon), summing to 8.5 min.", "r²SCAN single point, 8 runs (spin-polarised): from 44 s (28 atoms, 64 k-points, light settings) to 12 min (28 atoms, 245 k-points) on 16 vCPUs, summing to 25 min.", "r²SCAN relaxation, 2 runs (spin-polarised, 4 steps): 45 s (7 atoms, 7×7×7 k-mesh) and 6.1 min (28 atoms, 192 k-points) on 16 vCPUs (Intel Xeon).", "r²SCAN relaxation (28 atoms, 245 k-points, spin-polarised, 5 steps): 17 min on 32 vCPUs (Intel Xeon).", "r²SCAN single point with band energies (28 atoms, 192 k-points, bands at 63 k-points, spin-polarised): 2.5 min on 16 vCPUs (AMD EPYC).", "r²SCAN single point with density of states (28 atoms, 75 k-points, 600-point k-mesh for the density of states, spin-polarised): 1.7 min on 16 vCPUs (AMD EPYC).", "r²SCAN+SOC single point with density of states (28 atoms, 75 k-points, 600-point k-mesh for the density of states): 46 min on 16 vCPUs (Intel Xeon).", "Together these used 31 vCPU-hours."]}}